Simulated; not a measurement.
{"formula": "Sr2Pt4AuGe3", "space_group": "P-4m2", "property": "plasma frequency and Fermi velocity", "method": {"name": "r²SCAN", "program": "The DFT code and BoltzTraP2 26.3.1", "known_error": "In our tests on 28 metals, its plasma frequencies missed the measured ones by 13% in the median and were mostly too high, most of all in the magnets Fe and FeSn, at 1.7 and 2.6 times the measured."}, "notes": ["BoltzTraP2 interpolated the bands from 115 irreducible k-points. The sums over the Fermi surface are at 300 K, without spin–orbit coupling. The plasma frequency is Drude's, unscreened. All electrons are taken to have one mean free path λ, which isn't calculated. Correlations that make electrons heavier are left out."], "structure": {"cell": {"a": 4.453, "c": 10.181}, "sites": [["Sr", "2g", 0, 0.5, 0.2544], ["Pt", "1a", 0, 0, 0], ["Pt", "1b", 0.5, 0.5, 0], ["Pt", "2g", 0, 0.5, 0.6437], ["Au", "1c", 0.5, 0.5, 0.5], ["Ge", "1d", 0, 0, 0.5], ["Ge", "2g", 0, 0.5, 0.8814]], "relaxed_in": "r²SCAN", "starting_structure": "a calculated one from the Alexandria database"}, "values": {"plasma_frequency_eV": 4.42, "rms_fermi_velocity_1e5_m_per_s": 5.81, "resistivity_times_mean_free_path_1e-16_ohm_m2": 15.2, "lowest_plasma_frequency_eV": 3.04, "highest_plasma_frequency_eV": 4.97, "resistivity_times_mean_free_path_along_best_axis_1e-16_ohm_m2": 12.1, "resistivity_times_mean_free_path_along_worst_axis_1e-16_ohm_m2": 31.4}, "ground_state": {"method": "r²SCAN", "program": "dft", "energy_above_hull_meV_per_atom": 48, "magnetic_order": "none"}, "notes_on_the_results": {"notes": ["The plasma frequency is 4.97 eV in the ab plane and 3.04 along c, with a root mean square of 4.42. On their own k-mesh, these sums have 0.45 states per eV and atom at the Fermi level.", "The resistivity times λ is 12.1 × 10⁻¹⁶ Ω m² in the ab plane and 31.4 along c, with a harmonic mean of 15.2."]}, "run_times": {"this_property": ["r²SCAN single point with band energies (10 atoms, 256 k-points, bands at 50 k-points): 29 s on 4 vCPUs (AMD EPYC).", "r²SCAN single point with band energies, 2 runs (10 atoms, 256 k-points): 14 s (bands at 115 k-points) and 38 s (bands at 320 k-points) on 16 vCPUs (AMD EPYC).", "BoltzTraP2, band interpolation and Boltzmann transport, 2 runs (10 atoms, 7 bands): 4 s (50 irreducible k-points) and 4 s (115 irreducible k-points) on 4 vCPUs (AMD EPYC).", "Together these used 16 vCPU-minutes."]}}